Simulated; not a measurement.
{"formula": "NdB3O6", "space_group": "C2/c", "property": "elastic stiffness", "method": {"name": "r²SCAN, from the stresses under strains of about 1% with the atoms relaxed, at 0 K", "program": "our DFT code", "known_error": "In our tests of r²SCAN on semiconductors and insulators without moments, the bulk modulus was typically 6% from the measured one (167 crystals), and the shear modulus 4%, mostly too high (57)."}, "notes": ["The constants are the independent ones, in Voigt's notation, with x along a and y in the plane of a and b.", "The first three moduli are a polycrystal's, as Hill's means of Reuss's and Voigt's bounds, and they give the sound speeds and the Debye temperature. The hydrostatic bulk modulus is a single crystal's, in the limit of zero pressure. The minimum conductivity is Cahill's estimate of what vibrations alone would carry in the same solid fully disordered, at high temperature, and isn't the crystal's.", "An elastically stable crystal can still have unstable vibrations.", "With 4f held in the core, any softening from those electrons' order or their response to a strain is left out. In our tests on 19 such crystals of trivalent lanthanides, eight of them elements, the bulk modulus was typically 4% from the measured one.", "The remaining notes are on the crystal's structure and ground state.", "A real form can lie above another if it is made at high pressure or temperature. DFT can also misrank two forms, as r²SCAN puts rutile above anatase, and hcp Co above bcc.", "Nd is calculated as trivalent, with its 4f electrons held in the core, so their moment and levels are left out. Its PAW file is pslibrary's, regenerated with an added f projector that was set by agreement with VASP.", "The gap in r²SCAN is usually too narrow, but the 4f levels that are left out, above all Pr's and Tb's, can really lie inside a wide gap, and make the real one narrower still."], "caution": "Some of these results are doubtful; see the notes after them.", "values": {"bulk_modulus_GPa": 136, "shear_modulus_GPa": 58.8, "young_modulus_GPa": 154, "poisson_ratio": 0.31, "elastically_stable": true, "elastic_constants_GPa": {"C11": 197, "C12": 81.4, "C13": 113, "C22": 254, "C23": 120, "C33": 226, "C44": 97.0, "C55": 98.2, "C66": 54.7, "C15": 42.7, "C25": 31.8, "C35": 40.3, "C46": 55.6}, "density_g_per_cm3": 4.46, "hydrostatic_bulk_modulus_GPa": 127, "bulk_modulus_bounds_GPa": [127, 145], "shear_modulus_bounds_GPa": [43.4, 74.2], "universal_anisotropy_index": 3.7, "bulk_over_shear_modulus": 2.31, "young_moduli_along_x_y_z_GPa": [133, 187, 136], "linear_compressibilities_along_x_y_z_per_TPa": [3.73, 2.22, 1.95], "longitudinal_sound_speed_km_per_s": 6.93, "transverse_sound_speed_km_per_s": 3.63, "mean_sound_speed_km_per_s": 4.06, "debye_temperature_K": 559, "minimum_lattice_thermal_conductivity_W_per_m_K": 1.7}, "structure": {"cell": {"a": 9.8, "b": 8.102, "c": 6.37, "beta": 126.56}, "sites": [["Nd", "4e", 0, 0.1984, 0.25], ["B", "4e", 0, 0.7791, 0.25], ["B", "8f", 0.2254, 0.433, 0.0839], ["O", "8f", 0.1022, 0.3123, 0.9926], ["O", "8f", 0.1056, 0.1118, 0.712], ["O", "8f", 0.2006, 0.4121, 0.5009]], "relaxed_in": "r²SCAN", "starting_structure": "a measured one from the Crystallography Open Database"}, "ground_state": {"method": "r²SCAN", "program": "our DFT code", "energy_above_hull_meV_per_atom": 11, "magnetic_order_without_4f_moments": "none"}, "notes_on_the_results": {"notes": ["The crystal is so anisotropic that its polycrystal's shear modulus, and what follows from that, is only a rough guide.", "The remaining notes are on the crystal's structure and ground state.", "The crystal lies 11 meV per atom above another structure of this formula, one from the Materials Project in space group Pnma."]}, "run_times": {"this_property": ["Our DFT code, r²SCAN relaxation in a fixed cell for the elastic constants, 9 runs (20 atoms, 100 k-points): from 11 s (4 steps) to 22 s (6 steps) on 16 vCPUs (AMD EPYC), summing to 2.5 min."]}}